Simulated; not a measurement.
{"formula": "Ba2SrTcO6", "space_group": "P2_1/c", "property": "band gap", "method": {"name": "HSE06, without phonons or spin–orbit coupling", "program": "dft", "known_error": "In our one test on a magnet of a 4d or 5d metal HSE06's gap was about 2 eV wider than the measured one, and in 44 magnetic insulators of 3d metals it missed by 0.7 eV on average."}, "notes": ["Whether the gap is direct is left open, since the calculated cell is nearly 2 copies of a smaller one, whose bands it folds together.", "An atomic sphere holds only a third to three quarters of a 4d or 5d ion's spin.", "The remaining notes are on the crystal's structure and ground state.", "The crystal's structure is within 0.1 Å of space group C2/m.", "Without a U, r²SCAN can turn an insulating oxide or halide with moments into a metal.", "r²SCAN can give a metal moments that are too large, or that the real one lacks, and can choose the wrong order."], "caution": "Some of these results are doubtful; see the notes after them.", "values": {"band_gap_eV": 1.23, "gap_type": null, "least_direct_gap_eV": null, "sizes_of_the_largest_moments_within_atomic_spheres_μB": {"Tc": 0.54}}, "structure": {"cell": {"a": 6.126, "b": 6.007, "c": 10.377, "beta": 125.14}, "sites": [["Ba", "4e", 0.26, 0.003, 0.7538], ["Sr", "2a", 0, 0, 0], ["Tc", "2d", 0.5, 0, 0.5], ["O", "4e", 0.2145, 0.0008, 0.2821], ["O", "4e", 0.3134, 0.7201, 0.0352], ["O", "4e", 0.3247, 0.232, 0.5385]], "relaxed_in": "r²SCAN", "starting_structure": "a guess, made by putting other elements into another crystal's structure, and relaxing or resizing it with learned potentials"}, "ground_state": {"method": "r²SCAN", "program": "dft", "energy_above_hull_meV_per_atom": 0, "band_gap_eV": 0.0, "magnetic_order": "ferromagnetic"}, "notes_on_the_results": {"notes": ["HSE06 can hold up moments and open a false gap in a compound of a 4d or 5d metal that is really a metal, as many ruthenates and molybdates are.", "The structure was relaxed as a metal's, since r²SCAN leaves it no gap."]}, "run_times": {"this_property": ["HSE06 single point with band energies, 3 runs (20 atoms, 75 k-points, spin-polarised): from 85 s (bands at 10 k-points) to 3.4 min (bands at 20 k-points) on 16 vCPUs, summing to 6.4 min."]}}